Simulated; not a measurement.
{"formula": "VFe4Pt", "space_group": "F-43m", "property": "magnetocrystalline anisotropy and orbital moments", "method": {"name": "r²SCAN with spin–orbit coupling, by second variation with a local stand-in for r²SCAN's exchange–correlation kernel in the spins' response", "program": "dft", "known_error": "We haven't tested its orbital moments against measurements."}, "notes": ["Orbital moments are means over a site's atoms, within atomic spheres, in second variation, and positive where parallel to the atom's spin.", "The finest k-mesh has 512 points, with 54 empty bands and a smearing of 0.1 eV.", "The remaining notes are on the crystal's structure and ground state.", "r²SCAN puts the magnetic metals Cr, Fe and Co too low in energy beside many of their compounds, so one that has been made can seem unstable, most of all where that element is among its competing phases.", "r²SCAN can give a metal moments that are too large, or that the real one lacks, and can choose the wrong order."], "structure": {"cell": {"a": 6.747}, "sites": [["V", "4a", 0, 0, 0], ["Fe", "16e", 0.6256, 0.6256, 0.6256], ["Pt", "4c", 0.25, 0.25, 0.25]], "relaxed_in": "r²SCAN", "starting_structure": "a calculated one from the Alexandria database"}, "values": {"anisotropy_constant_MJ_per_m3": null, "spin_magnetisation_T": 1.24, "orbital_moments_μB": {"spins along a": {"V": -0.016, "Fe": 0.051, "Pt": 0.094}}}, "ground_state": {"method": "r²SCAN", "program": "dft", "energy_above_hull_meV_per_atom": 82, "magnetic_order": "ferrimagnetic"}, "notes_on_the_results": {"notes": ["In the calculated order, spins are parallel out to 2.40 Å, and opposed in all of the Fe–V pairs at 2.80 Å. The real crystal's pattern can be another.", "Spin–orbit coupling is added to the collinear state by second variation. In r²SCAN the spin moments within atomic spheres are V −2.28, Fe 2.71, Pt 0.30 μB.", "The crystal and its order are cubic, so to second order in the coupling no direction is favoured. The fourth-order constant that is left isn't calculated. In a metal it is usually some hundredths of a MJ/m³, but can be much more where an atom has a large orbital moment."]}, "run_times": {"this_property": ["r²SCAN single point with force-theorem magnetic anisotropy (6 atoms, 8×8×8 k-mesh, spin-polarised): 34 s on 4 vCPUs (AMD EPYC)."]}}